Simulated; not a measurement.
{"formula": "BiNbO4", "space_group": "C2/c", "property": "Seebeck coefficient against doping and temperature", "of": {"carriers": "holes"}, "method": {"name": "Boltzmann equation at a constant relaxation time, on r²SCAN's bands with spin–orbit coupling", "program": "The DFT code and BoltzTraP2 26.3.1", "known_error": "In our only tests with gaps over 1 eV in r²SCAN, on three oxides and TiCoSb, whose gaps reach 2.2 eV, it fell short of all 14 measured coefficients, typically by a third."}, "notes": ["BoltzTraP2 interpolated the bands from 512 k-points that symmetry leaves distinct, and misses further points near the edges by about 1 meV.", "Each mass is that of one parabolic band with as many holes and the same conductivity or Seebeck coefficient.", "The values without an axis are for grains of all orientations side by side. In so low a symmetry the axes are the conductivity's principal ones, which are found anew at each doping and temperature.", "While one sign of carrier conducts, the coefficient depends on how the relaxation time changes with energy, and not on its length. The second set of values has scattering in proportion to the density of states, which in doped crystals missed measurements by more, nearly always falling short, and sometimes had the wrong sign.", "The highest power factor is sought among the dopings of 10¹⁷ to 10²¹ per cm³ that give the coefficient the carriers' own sign, and leave the Fermi level within 0.5 eV of the gap.", "Doping only moves the Fermi level in the static crystal's bands, which is crude at 10²¹ per cm³. Phonon drag and polarons are left out, and whether the crystal can be so doped or so heated isn't calculated.", "The remaining notes are on the crystal's structure and ground state.", "With spin–orbit coupling a gap in r²SCAN is usually too narrow, so it needn't be nearer the real one than the gap without."], "caution": "The crystal's structure or ground state is in some doubt; see the notes after the results.", "values": {"net_doping_per_cm3": [1e+18, 1e+19, 1e+20, 1e+21], "seebeck_coefficient_microvolt_per_K": {"300 K": [600, 404, 220, 70], "600 K": [695, 497, 302, 119], "900 K": [741, 542, 345, 155]}, "seebeck_coefficient_with_scattering_by_density_of_states_microvolt_per_K": {"300 K": [512, 317, 143, 50], "600 K": [631, 434, 243, 86], "900 K": [689, 491, 296, 117]}, "seebeck_coefficient_by_axis_microvolt_per_K": {"best conducting": {"300 K": [600, 403, 220, 71], "600 K": [698, 500, 304, 124], "900 K": [744, 546, 348, 158]}, "second": {"300 K": [604, 408, 223, 68], "600 K": [695, 497, 301, 115], "900 K": [739, 541, 343, 153]}, "third": {"300 K": [576, 379, 196, 58], "600 K": [671, 473, 278, 100], "900 K": [718, 519, 322, 135]}}, "conductivity_over_relaxation_time_1e18_per_ohm_m_s": {"300 K": [0.032, 0.32, 3.1, 26], "600 K": [0.028, 0.28, 2.7, 24], "900 K": [0.024, 0.24, 2.4, 22]}, "conductivity_over_relaxation_time_by_axis_1e18_per_ohm_m_s": {"best conducting": {"300 K": [0.052, 0.52, 5.0, 43], "600 K": [0.045, 0.45, 4.4, 40], "900 K": [0.04, 0.4, 4.0, 36]}, "second": {"300 K": [0.039, 0.39, 3.8, 33], "600 K": [0.034, 0.34, 3.3, 29], "900 K": [0.029, 0.29, 2.9, 26]}, "third": {"300 K": [0.0057, 0.056, 0.51, 3.3], "600 K": [0.004, 0.039, 0.38, 2.9], "900 K": [0.0031, 0.031, 0.3, 2.5]}}, "fermi_level_below_the_valence_band_top_eV": {"300 K": [-0.11, -0.05, 0.02, 0.14], "600 K": [-0.29, -0.17, -0.04, 0.12], "900 K": [-0.49, -0.31, -0.12, 0.09]}, "conductivity_mass_in_electron_masses": {"300 K": [0.87, 0.88, 0.91, 1.1], "600 K": [1.0, 1.0, 1.0, 1.2], "900 K": [1.2, 1.2, 1.2, 1.3]}, "seebeck_mass_in_electron_masses": {"300 K": [2.3, 2.3, 2.5, 2.4], "600 K": [2.4, 2.4, 2.4, 2.2], "900 K": [2.3, 2.3, 2.3, 2.1]}, "highest_power_factor_over_relaxation_time_1e10_W_per_m_K2_s": {"300 K": 18, "600 K": 38, "900 K": 53}, "doping_at_that_power_factor_per_cm3": {"300 K": 3e+20, "600 K": 5e+20, "900 K": 8e+20}, "seebeck_coefficient_at_that_power_factor_microvolt_per_K": {"300 K": 139, "600 K": 165, "900 K": 173}, "gap_of_these_bands_eV": 2.7}, "structure": {"cell": {"a": 7.176, "b": 11.265, "c": 5.112, "beta": 130.09}, "sites": [["Bi", "4e", 0, 0.134, 0.25], ["Nb", "4e", 0, 0.6002, 0.25], ["O", "8f", 0.1527, 0.2927, 0.6609], ["O", "8f", 0.2323, 0.4678, 0.1996]], "relaxed_in": "r²SCAN", "starting_structure": "a calculated one from the Alexandria database"}, "ground_state": {"method": "r²SCAN", "program": "dft", "energy_above_hull_meV_per_atom": 18, "magnetic_order": "none"}, "notes_on_the_results": {"notes": ["The bands have a gap of 2.70 eV, against a gap of 2.94 eV without spin–orbit coupling.", "Within 0.3 eV of their top, the valence bands have maxima at a point near k = (0.64, 0, −0.43) (2 valleys). Here k is in the reciprocal axes of the conventional cell. Valleys with a barrier of under 15 meV between them count as one.", "The remaining notes are on the crystal's structure and ground state.", "The crystal lies 18 meV per atom above another structure of this formula, a measured one (COD 1532718) in space group Pnna.", "Without spin–orbit coupling, a wide gap in r²SCAN of an oxide of Bi is typically within about 10% of the measured edge of absorption."]}, "run_times": {"this_property": ["r²SCAN+SOC single point with band energies, 3 runs (12 atoms, 60 k-points): from 18 s (bands at 84 k-points) to 43 s (bands at 295 k-points) on 16 vCPUs (AMD EPYC), summing to 91 s.", "BoltzTraP2, band interpolation and Boltzmann transport (12 atoms, 8 bands, 512 irreducible k-points): 7 s on 4 vCPUs (AMD EPYC).", "BoltzTraP2, band interpolation and search for valleys (12 atoms, 8 bands, 512 irreducible k-points): 5 s on 4 vCPUs (AMD EPYC).", "Together these used 25 vCPU-minutes."]}}